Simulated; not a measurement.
{"formula": "Li2ReCl6", "space_group": "R-3", "property": "a calculation that gave no result", "of": {"calculation": "magnetocrystalline anisotropy", "settings": {"functional": "r2SCAN", "self-consistent": false}}, "method": {"name": "magnetocrystalline anisotropy, for the crystal as relaxed in r²SCAN+rVV10", "program": "dft"}, "notes": ["The remaining notes are on the crystal's structure and ground state.", "Without a U, the gap in r²SCAN+rVV10 of a compound with moments on an open d shell can be several times too narrow.", "With spin–orbit coupling a gap in r²SCAN+rVV10 is usually too narrow, so it needn't be nearer the real one than the gap without.", "The magnetic orders were compared without spin–orbit coupling, which is strong on Re, and can change which is lowest.", "r²SCAN+rVV10 can choose the wrong magnetic order, or give one to a crystal that really has none."], "structure": {"cell": {"a": 6.192, "c": 17.248}, "sites": [["Li", "6c", 0, 0, 0.3322], ["Re", "3a", 0, 0, 0], ["Cl", "18f", 0.003, 0.3147, 0.0787]], "relaxed_in": "r²SCAN+rVV10", "starting_structure": "a calculated one, made by putting other elements into a structure from the Materials Project or the Crystallography Open Database and relaxing it with the learned potential PET-OMat"}, "ground_state": {"method": "r²SCAN+rVV10", "program": "dft", "energy_above_hull_meV_per_atom": 0, "magnetic_order": "antiferromagnetic"}, "notes_on_the_results": {"notes": ["The anisotropy is not settled, since second variation couldn't be solved, and self-consistent runs alone aren't made for an order of so low a symmetry. The finest k-mesh has 24 points, with a smearing of 0.05 eV."]}, "run_times": {"this_calculation": ["r²SCAN single point with force-theorem magnetic anisotropy, stopped by an error (18 atoms, 24 k-points, spin-polarised): 42 s on 16 vCPUs (Intel Xeon).", "r²SCAN single point (18 atoms, 24 k-points, spin-polarised): 7 s on 16 vCPUs (AMD EPYC).", "pymatgen, Ewald sums of magnetic dipoles: 2 s on 4 vCPUs (AMD EPYC).", "Together these used 13 vCPU-minutes."]}}